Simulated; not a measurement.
{"formula": "LiAlB14", "space_group": "Imma", "property": "orbital make-up of the electronic states", "method": {"name": "r²SCAN, with Löwdin's projections of the states", "program": "our DFT code", "known_error": "In our tests on 61 crystals, our DFT code and VASP agreed within 0.05 eV on a centre and 1 point on a share nine times in ten, but another choice of orbitals often changes a share by 10 to 60% of itself, and typically moves a centre by 0.1 eV, or by 0.3 for an early metal's d and 0.7 for a metal's p."}, "notes": ["Our DFT code projects the states on free atoms' orbitals, made orthogonal by Löwdin's method, and our own script averages over energy, so counts and shares are approximate.", "A shell's centre is the mean energy of the middle 80% of its filled states, over all its element's atoms, and its marks are the means around their 10% and 90% points. Its count includes its share of the bonds, so a formally empty shell has one too.", "Energies are from the valence-band top, and states are counted down to −17 eV. A shell may have gaps between its marks, so its centre is a mean and needn't be a level. Weight in a distant band can pull a mark far out, and the centre too.", "The shares of the highest filled and the lowest empty state are means over any states that are degenerate with them. Those within 0.3 eV can differ, since a flatter band nearby can outweigh that state.", "The rest of the states lies in shells that aren't named, such as most elements' outer s, or in no orbital, as between the atoms. Most metals' empty p shells aren't projected on, so their neighbours' counts and shares take in part of that weight.", "The remaining notes are on the crystal's structure and ground state.", "The gap in r²SCAN is typically 20 to 30% too narrow, by our tests."], "values": {"filled_shells": {"Al 3p": {"electrons_per_atom": 1.3, "centre_eV": -8.14, "lower_mark_eV": -13.5, "upper_mark_eV": -2.7}, "B 2p": {"electrons_per_atom": 2.5, "centre_eV": -4.79, "lower_mark_eV": -11.1, "upper_mark_eV": -1.2}}, "shares_within_0.3_eV_of_the_valence_band_top_percent": {"B 2p": 95, "Al 3p": 2, "the rest": 4}, "shares_within_0.3_eV_of_the_conduction_band_bottom_percent": {"B 2p": 65, "Al 3p": 5, "the rest": 30}, "shares_of_the_highest_filled_state_percent": {"B 2p": 95, "Al 3p": 3, "the rest": 2}, "shares_of_the_lowest_empty_state_percent": {"B 2p": 64, "Al 3p": 5, "the rest": 32}}, "structure": {"cell": {"a": 5.84, "b": 10.319, "c": 8.12}, "sites": [["Li", "4e", 0, 0.25, 0.6493], ["Al", "4c", 0.25, 0.25, 0.25], ["B", "8h", 0, 0.0856, 0.1696], ["B", "8h", 0, 0.1498, 0.3802], ["B", "8h", 0, 0.1665, 0.9678], ["B", "16j", 0.1589, 0.0622, 0.8357], ["B", "16j", 0.2489, 0.0799, 0.0435]], "relaxed_in": "r²SCAN", "starting_structure": "a calculated one from the Materials Project"}, "ground_state": {"method": "r²SCAN", "program": "our DFT code", "energy_above_hull_meV_per_atom": 0, "magnetic_order": "none"}, "run_times": {"this_property": ["Our DFT code, r²SCAN single point with density of states (32 atoms, 6×6×6 k-mesh, 12×12×12 k-mesh for the density of states): 44 s on 16 vCPUs (AMD EPYC)."]}}